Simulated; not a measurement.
{"formula": "Y5Si4", "space_group": "P2_1/c", "property": "phonon spectrum", "method": {"name": "harmonic phonons by finite displacements in r²SCAN", "program": "The DFT code for the forces and phonopy 4.13 for the interpolation, with our own scripts for the force constants and sums", "known_error": "In our tests on crystals that r²SCAN makes magnetic metals, the highest optical frequency at Γ, without any longitudinal shift, was typically 4% from the measured one and at worst 19% (12 crystals), but it gave a stable ferromagnet (hcp Co) a large imaginary mode in two programs."}, "notes": ["The force constants are from frozen waves at 8 distinct wavevectors, on a superlattice that is at least 15 Å across. The softest waves were calculated again with more k-points.", "The electrons are smeared by 0.15 eV, which weakens any anomaly that comes from the Fermi surface.", "The sums over the modes are given whether or not the crystal survives to each temperature, and leave out anharmonicity, thermal expansion, the electrons' part and the spins' part.", "The k-points can move a metal's low modes far: in our tests a denser mesh raised one by half in one metal, and made a large imaginary one real in another.", "The spectrum is that of this magnetic state, and weak moments that the real metal lacks could hide an instability.", "An instability that the Fermi surface causes between the calculated wavevectors could be missed, as could a weak one to a uniform strain.", "The Debye temperature is that of a Debye spectrum with the same mean frequency, and can lie far from the usual one, which rests on the sound waves.", "The dispersion's lines are in the reciprocal axes of the conventional cell, and run from Γ up to the wave that doubles the primitive cell. A point with * is interpolated, which is least sure for the lowest branches, and can make a real mode imaginary. Only the lowest and the highest modes are listed, and … stands for the rest.", "Wavevectors q are in the reciprocal axes of the conventional cell."], "caution": "The crystal's structure or ground state is in some doubt; see the notes after the results.", "values": {"has_imaginary_modes": false, "highest_frequency_cm-1": 369, "optical_frequencies_at_gamma_cm-1": [42, 62, 87, 88, 88, 90, 93, 95, 96, 98, 102, 104, 104, 106, 109, 110, 110, 112, 112, 114, 116, 118, 120, 121, 122, 122, 125, 125, 125, 128, 130, 131, 133, 134, 134, 136, 140, 141, 142, 142, 143, 144, 147, 147, 147, 149, 151, 153, 154, 157, 158, 159, 162, 168, 173, 176, 180, 201, 201, 205, 207, 210, 213, 213, 216, 216, 219, 220, 220, 222, 226, 231, 233, 237, 237, 237, 240, 243, 244, 245, 250, 251, 252, 254, 255, 260, 263, 268, 271, 272, 272, 272, 274, 287, 289, 293, 296, 297, 299, 301, 303, 310, 311, 366, 368], "frequencies_at_zone_boundary_cm-1": {"q = (1/2, 0, 0)": [25, 33, 39, 39, 62, 65, 84, 90, 91, 91, 92, 95, 97, 104, 104, 105, 106, 107, 107, 110, 111, 111, 115, 117, 118, 120, 122, 123, 123, 124, 127, 127, 128, 129, 130, 133, 133, 133, 138, 140, 141, 143, 144, 144, 146, 147, 147, 149, 150, 153, 153, 155, 157, 157, 158, 161, 169, 174, 175, 180, 200, 200, 205, 208, 211, 212, 213, 216, 217, 219, 221, 221, 222, 226, 230, 233, 237, 237, 237, 242, 242, 243, 248, 248, 252, 252, 254, 255, 259, 264, 268, 272, 272, 272, 273, 274, 287, 289, 293, 296, 298, 298, 300, 305, 310, 311, 366, 368], "q = (0, 0, 1/2)": [55, 55, 63, 63, 76, 76, 88, 88, 93, 93, 97, 97, 99, 99, 102, 102, 106, 106, 108, 108, 114, 114, 115, 115, 119, 119, 122, 122, 123, 123, 124, 124, 126, 126, 129, 129, 130, 130, 132, 132, 136, 136, 138, 138, 143, 143, 147, 147, 156, 156, 158, 158, 160, 160, 166, 166, 167, 167, 173, 173, 201, 201, 205, 205, 212, 212, 213, 213, 216, 216, 219, 219, 223, 223, 226, 226, 227, 227, 240, 240, 244, 244, 246, 246, 248, 248, 254, 254, 260, 260, 270, 270, 272, 272, 273, 273, 287, 287, 288, 288, 296, 296, 300, 300, 310, 310, 369, 369], "q = (0, 1/2, 0)": [57, 57, 65, 65, 80, 80, 86, 86, 91, 91, 94, 94, 96, 96, 98, 98, 104, 104, 110, 110, 112, 112, 116, 116, 119, 119, 121, 121, 123, 123, 124, 124, 127, 127, 130, 130, 132, 132, 135, 135, 136, 136, 143, 143, 144, 144, 149, 149, 154, 154, 156, 156, 161, 161, 164, 164, 166, 166, 170, 170, 200, 200, 205, 205, 209, 209, 215, 215, 217, 217, 217, 217, 222, 222, 225, 225, 237, 237, 239, 239, 242, 242, 247, 247, 249, 249, 254, 254, 263, 263, 266, 266, 270, 270, 273, 273, 281, 281, 297, 297, 299, 299, 304, 304, 305, 305, 367, 367], "q = (1/2, 1/2, 0)": [59, 59, 69, 69, 75, 75, 80, 80, 92, 92, 93, 93, 96, 96, 103, 103, 104, 104, 108, 108, 115, 115, 118, 118, 119, 119, 120, 120, 123, 123, 126, 126, 128, 128, 130, 130, 131, 131, 134, 134, 134, 134, 140, 140, 147, 147, 150, 150, 151, 151, 157, 157, 159, 159, 165, 165, 166, 166, 171, 171, 200, 200, 204, 204, 209, 209, 215, 215, 217, 217, 217, 217, 222, 222, 226, 226, 238, 238, 238, 238, 242, 242, 248, 248, 249, 249, 254, 254, 262, 262, 266, 266, 270, 270, 273, 273, 281, 281, 297, 297, 299, 299, 304, 304, 304, 304, 367, 367], "q = (1/2, 0, 1/2)": [64, 64, 66, 66, 73, 73, 78, 78, 88, 88, 99, 99, 103, 103, 104, 104, 106, 106, 109, 109, 112, 112, 115, 115, 118, 118, 122, 122, 124, 124, 125, 125, 126, 126, 128, 128, 131, 131, 132, 132, 135, 135, 138, 138, 143, 143, 149, 149, 152, 152, 156, 156, 163, 163, 166, 166, 168, 168, 172, 172, 202, 202, 205, 205, 213, 213, 214, 214, 216, 216, 219, 219, 223, 223, 226, 226, 227, 227, 240, 240, 244, 244, 246, 246, 248, 248, 254, 254, 260, 260, 270, 270, 272, 272, 273, 273, 287, 287, 288, 288, 296, 296, 300, 300, 310, 310, 369, 369], "q = (0, 1/2, 1/2)": [72, 72, 77, 77, 86, 86, 89, 89, 91, 91, 94, 94, 100, 100, 104, 104, 104, 104, 110, 110, 110, 110, 113, 113, 115, 115, 119, 119, 122, 122, 123, 123, 124, 124, 129, 129, 130, 130, 134, 134, 141, 141, 145, 145, 147, 147, 149, 149, 152, 152, 157, 157, 157, 157, 168, 168, 170, 170, 176, 176, 203, 203, 204, 204, 212, 212, 213, 213, 215, 215, 218, 218, 219, 219, 233, 233, 234, 234, 241, 241, 244, 244, 249, 249, 249, 249, 252, 252, 257, 257, 269, 269, 271, 271, 271, 271, 288, 288, 290, 290, 299, 299, 303, 303, 305, 305, 368, 368], "q = (1/2, 1/2, 1/2)": [72, 72, 80, 80, 83, 83, 90, 90, 91, 91, 97, 97, 97, 97, 103, 103, 107, 107, 108, 108, 109, 109, 114, 114, 116, 116, 119, 119, 120, 120, 123, 123, 125, 125, 129, 129, 129, 129, 137, 137, 141, 141, 146, 146, 147, 147, 150, 150, 151, 151, 155, 155, 157, 157, 164, 164, 173, 173, 176, 176, 203, 203, 204, 204, 211, 211, 213, 213, 215, 215, 218, 218, 218, 218, 233, 233, 235, 235, 240, 240, 244, 244, 248, 248, 250, 250, 252, 252, 257, 257, 269, 269, 271, 271, 271, 271, 289, 289, 289, 289, 300, 300, 303, 303, 305, 305, 368, 368]}, "dispersion_cm-1": {"(ζ, 0, 0)": {"ζ = 0": [0, 0, 0, 42, 61, 87, 88, 88, 89, 93, 95, 96, 98, 102, 104, 104, 107, 109, "…", 303, 310, 311, 366, 368], "ζ = 1/4*": [15, 20, 33, 39, 54, 86, 87, 88, 91, 92, 92, 94, 98, 102, 102, "…", 304, 310, 311, 366, 368], "ζ = 1/2": [25, 33, 39, 39, 62, 65, 84, 90, 91, 91, 92, 95, 97, 104, 105, "…", 305, 311, 311, 366, 368]}, "(0, ζ, 0)": {"ζ = 0": [0, 0, 0, 42, 61, 87, 88, 88, 89, 93, 95, 96, 98, 102, 104, 104, 107, 109, "…", 303, 310, 311, 366, 368], "ζ = 1/4*": [31, 37, 49, 59, 71, 83, 87, 89, 90, 91, 92, 94, 98, 99, 100, "…", 302, 308, 310, 366, 368], "ζ = 1/2": [57, 57, 65, 65, 80, 80, 86, 86, 91, 91, 94, 94, 96, 96, 98, 98, 104, 104, 110, 110, 112, 112, 116, 116, 119, 119, 121, 121, 123, 123, "…", 297, 297, 299, 299, 304, 304, 305, 305, 367, 367]}, "(0, 0, ζ)": {"ζ = 0": [0, 0, 0, 42, 61, 87, 88, 88, 89, 93, 95, 96, 98, 102, 104, 104, 107, 109, "…", 303, 310, 311, 366, 368], "ζ = 1/4*": [29, 33, 58, 64, 66, 79, 82, 88, 89, 92, 93, 93, 97, 98, 104, "…", 302, 310, 311, 367, 369], "ζ = 1/2": [55, 55, 63, 63, 76, 76, 88, 88, 93, 93, 97, 97, 99, 99, 102, 102, 106, 106, 108, 108, 113, 113, 115, 115, 119, 119, 122, 122, 123, 123, "…", 288, 288, 296, 296, 300, 300, 310, 310, 369, 369]}}, "density_of_states": {"bin_width_cm-1": 20, "percent_of_modes": [0, 0, 1, 3, 8, 12, 14, 11, 6, 0, 11, 6, 9, 6, 6, 3, 0, 0, 2]}, "mean_frequency_cm-1": 181, "mean_frequency_by_element_cm-1": {"Y": 134, "Si": 240}, "debye_temperature_of_the_mean_frequency_K": 347, "widest_gap_cm-1": 55, "branch_groups": [{"branches": 60, "range_cm-1": [0, 180], "kinetic_energy_percent": {"Y": 91}}, {"branches": 36, "range_cm-1": [200, 274], "kinetic_energy_percent": {"Si": 88, "Y": 12}}, {"branches": 10, "range_cm-1": [281, 311], "kinetic_energy_percent": {"Si": 90, "Y": 10}}, {"branches": 2, "range_cm-1": [366, 369], "kinetic_energy_percent": {"Si": 97}}], "zero_point_energy_meV_per_atom": 33.7, "vibrational_free_energy_meV_per_atom": {"50 K": 33, "100 K": 30, "200 K": 13, "298 K": -15, "600 K": -142, "1000 K": -371}, "vibrational_entropy_J_per_K_mol_atoms": {"50 K": 2.6, "100 K": 9.8, "200 K": 22.6, "298 K": 31.5, "600 K": 48.3, "1000 K": 60.9}, "isochoric_heat_capacity_J_per_K_mol_atoms": {"50 K": 6.2, "100 K": 14.8, "200 K": 21.4, "298 K": 23.2, "600 K": 24.5, "1000 K": 24.8}, "isochoric_specific_heat_at_298_K_J_per_g_K": 0.375, "mean_on_site_force_constant_N_per_m": {"Y": 105, "Si": 101}, "rms_displacement_along_one_axis_at_298_K_Å": {"Y": 0.083, "Si": 0.087}, "rms_displacement_along_one_axis_at_0_K_Å": {"Y": 0.04, "Si": 0.053}, "rms_displacement_by_axis_at_298_K_Å": {"Y": {"a": 0.083, "b": 0.083, "c": 0.085}, "Si": {"a": 0.086, "b": 0.087, "c": 0.089}}}, "structure": {"cell": {"a": 14.674, "b": 7.678, "c": 7.537, "beta": 94.38}, "sites": [["Y", "4e", 0.1018, 0.1791, 0.489], ["Y", "4e", 0.118, 0.6632, 0.6389], ["Y", "4e", 0.2461, 0.0037, 0.8238], ["Y", "4e", 0.3786, 0.6783, 0.6735], ["Y", "4e", 0.3984, 0.1841, 0.5243], ["Si", "4e", 0.0439, 0.5315, 0.2881], ["Si", "4e", 0.2521, 0.1284, 0.2105], ["Si", "4e", 0.2518, 0.6088, 0.9509], ["Si", "4e", 0.4583, 0.5266, 0.3572]], "relaxed_in": "r²SCAN", "starting_structure": "a calculated one from the Materials Project"}, "ground_state": {"method": "r²SCAN", "program": "dft", "energy_above_hull_meV_per_atom": 11, "magnetic_order": "ferromagnetic"}, "notes_on_the_results": {"notes": ["The zone's boundary is listed only where a wave doubles the cell. The softest mode there has 81% of its kinetic energy on Y and 19% on Si, and moves the atoms mostly along c.", "The forces are those of its calculated ferromagnetic order at 0 K.", "The remaining notes are on the crystal's structure and ground state.", "DFT often gives a metal weak moments that the real one lacks, so this one's may not be real."]}, "run_times": {"this_property": ["r²SCAN single point, 248 runs (spin-polarised): from 94 s (36 atoms, 64 k-points) to 14 min (72 atoms, 32 k-points) on 16 vCPUs (AMD EPYC), summing to 31 h.", "r²SCAN single point, 28 runs (72 atoms, 96 k-points, spin-polarised): 6.8 to 16 min each on 32 vCPUs, summing to 4.5 h.", "phonopy, phonon spectrum and thermal properties from given force constants (36 atoms): 2 s on 4 vCPUs (AMD EPYC).", "phonopy, phonon density of states from given force constants (36 atoms): 2 s on 4 vCPUs (AMD EPYC).", "phonopy, phonon dispersion from given force constants (36 atoms): 2 s on 4 vCPUs (AMD EPYC).", "Together these used 633 vCPU-hours."]}}